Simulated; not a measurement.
{"formula": "Y4Hf3O12", "space_group": "P-1", "property": "point defect", "of": {"defect": "interstitial O"}, "method": {"name": "r²SCAN supercell at one k-point, searched from several starting structures in PBEsol, relaxed in VASP, given its energies by single points in our DFT code, corrected for its size, and set against HSE06's band edges", "program": "VASP 6.6.1 for the supercells' structures, with our DFT code for their energies, our DFT code for the band edges and the permittivity, and pydefect 0.10.1 for the correction", "known_error": "This sort of defect wasn't checked systematically, but donors' levels deeper than 0.1 eV were 0.4 eV from measured ones on average, and anion vacancies' 0.6 eV; formation energies were 0.5 eV off for Schottky and Frenkel pairs, nearly all in halides, and a like calculation of neutral oxygen vacancies was 0.8 eV off. All those tests but the oxygen vacancies' had VASP's energies for the supercells, and not our DFT code's. The cells weren't relaxed again in our DFT code, which would usually change the energies only slightly. A capture's relaxation and emission peak are more sensitive to that."}, "notes": ["Charges from +2 to −2 were calculated, in a supercell of 114 atoms whose images lie 9.7 Å apart. There, at one mean-value k-point, away from Γ, VASP relaxed 18 defect structures with PBEsol, and then, with r²SCAN, the best at each charge that the defect held. A relaxation stops, often at its first step in the second functional, once it is predicted to gain under 4 meV more in the first or 8 meV in the second, and that gain is counted. One that runs out of steps may have up to 50 meV left. The size correction (after Kumagai and Oba) uses a static permittivity of 17 to 21 by axis.", "The remaining notes are on the crystal's structure and ground state.", "The gap in r²SCAN is typically 20 to 30% too narrow, by our tests."], "caution": "Some of these results are doubtful; see the notes after them.", "structure": {"cell": {"a": 6.336, "b": 6.432, "c": 12.714, "alpha": 99.26, "beta": 99.21, "gamma": 99.31}, "sites": [["Y", "2i", 0.1139, 0.1332, 0.4016], ["Y", "2i", 0.1909, 0.3888, 0.6822], ["Y", "2i", 0.2045, 0.3902, 0.1815], ["Y", "2i", 0.358, 0.6951, 0.9483], ["Hf", "2i", 0.1073, 0.1426, 0.9055], ["Hf", "2i", 0.3525, 0.6708, 0.4476], ["Hf", "2i", 0.4911, 0.9929, 0.7467], ["O", "2i", 0.0647, 0.8337, 0.9622], ["O", "2i", 0.0698, 0.4129, 0.8426], ["O", "2i", 0.0916, 0.8182, 0.4615], ["O", "2i", 0.0952, 0.4338, 0.343], ["O", "2i", 0.1796, 0.0545, 0.7165], ["O", "2i", 0.1851, 0.0328, 0.2039], ["O", "2i", 0.3132, 0.402, 0.028], ["O", "2i", 0.3287, 0.423, 0.534], ["O", "2i", 0.4223, 0.076, 0.9046], ["O", "2i", 0.4263, 0.7005, 0.2944], ["O", "2i", 0.4273, 0.6835, 0.7783], ["O", "2i", 0.476, 0.1161, 0.4106]], "relaxed_in": "r²SCAN", "starting_structure": "a guess, made by putting other elements into another crystal's structure, and relaxing or resizing it with learned potentials"}, "values": {"host_band_gap_eV": 6.12, "stable_charges": [2, 1, 0, -2], "transition_levels": [{"charges": "+2/+1", "above_valence_band_eV": 0.44, "below_conduction_band_eV": 5.67}, {"charges": "+1/0", "above_valence_band_eV": 1.03, "below_conduction_band_eV": 5.08}, {"charges": "0/-2", "above_valence_band_eV": 1.68, "below_conduction_band_eV": 4.44}], "formation_energy_with_fermi_level_at_valence_band_top_eV": {"+2": 0.79, "+1": 1.24, "0": 2.27, "-1": 4.24, "-2": 5.64}, "formation_energy_with_fermi_level_in_mid_gap_eV": -0.48, "growth_for_these_energies": {"favours_the_defect": "most", "chemical_potentials_from_elements_at_0_K_eV": {"O": -1.1}, "in_equilibrium_with": ["O₂ gas at 1000 K and 1 bar"]}, "opposite_growth": {"chemical_potentials_from_elements_at_0_K_eV": {"O": -5.76}, "in_equilibrium_with": ["solid Y₂O₃ from the Materials Project", "solid Hf₆O (structure by analogy)"], "adds_to_formation_energy_eV": 4.66}, "unpaired_electrons": {"+2": 0, "+1": 1, "0": 0, "-2": 0}, "capture_of_a_carrier": {"charge_before": 0, "captures": "electron", "zero_phonon_line_eV": 4.15, "relaxation_energy_eV": null, "mean_phonon_energy_meV": null, "huang_rhys_factor": null, "classical_barrier_to_nonradiative_capture_eV": null, "emission_peak_if_radiative_eV": null, "emission_width_at_300_K_eV": null}}, "ground_state": {"method": "r²SCAN", "program": "our DFT code", "energy_above_hull_meV_per_atom": 10, "magnetic_order": "none"}, "notes_on_the_results": {"notes": ["Aligned by the mean electrostatic potential, HSE06's valence-band top lies 0.73 eV below r²SCAN's, and its conduction-band bottom 0.34 eV above r²SCAN's, whose gap is 5.05 eV with the supercell's settings. These values leave out spin–orbit coupling, which hardly changes the ground state's gap. Unless it is said below, a deep level stays put while those edges move, so its depth changes by that edge's shift.", "The formation energies and levels are from single points in our DFT code with r²SCAN, at the same k-point, on the structures that VASP relaxed: the perfect cell's and the defect's at charges of +2, +1, 0, −1 and −2. The elements' energies are our DFT code's too, as the chemical potentials are. The structures, the spins, the orbitals that decide which states count and the relaxation that follows a capture are VASP's. So are r²SCAN's own gap and band edges above, and the energy by which the perfect crystal traps a carrier, which therefore compares only roughly with the energies here.", "The level (0/−2) takes more than one electron at once (negative U), and there the charge −1 lies 0.29 eV higher.", "At a charge of −2, it has 2 Hf at 2.13 Å, 2 Y at 2.23 to 2.29 Å and 4 O at 2.47 to 2.59 Å. At a charge of 0, it has 1 O at 1.48 Å. At a charge of +1, with one unpaired electron and 61% of the atoms' spin on two O, it has 1 O at 1.41 Å. At a charge of +2, it has 2 O at 1.45 to 1.52 Å.", "From its element at 0 K, whatever else that would form, it costs 1.10 eV less.", "At a charge of 0 the defect can capture an electron from the conduction-band bottom, which frees 4.15 eV. The energy that the atoms then give to phonons is uncertain, since before they move the captured carrier may lie partly in a band, so it isn't given, and nor is what follows from it. Any error in HSE06's gap passes into these energies. This capture is at the level (0/−1), 1.97 eV above the valence-band top and 4.15 eV below the conduction-band bottom. That isn't among the levels above, since the state at a charge of −1 misses being stable by 0.29 eV where it comes nearest. In that state, with one unpaired electron and 75% of the atoms' spin on two O, it has 2 Hf at 2.22 Å, 6 O at 2.30 to 2.69 Å and 2 Y at 2.33 to 2.41 Å. The electron is taken from its band's edge, though by this method it first traps itself in this crystal, by 0.70 eV, which would lower the zero-phonon line by as much.", "O₂ is taken as no richer than at 1000 K and 1 bar, and all else is at 0 K. With the Fermi level less than 3.30 eV below the conduction-band bottom its energy is below zero, so it would form until it had pushed the Fermi level back.", "The level (+2/+1) lies inside r²SCAN's own valence band, and would leave the gap if it moved with that edge to HSE06's. By this method, the last hole at a charge of +2 is bound hardly more deeply, if at all, than one that traps itself in the perfect crystal, which gains 0.72 eV with its self-interaction avoided. So it may belong or pass to the host, and that charge may not be stable. Each charge's spin was chosen at a k-point that splits degenerate levels, and in PBEsol unless another came close there, so a higher one may be the true one. Only its likeliest places were calculated, so a lower one may have been missed. Only the nearest neighbours are listed, so longer bonds may be left out. HSE06 often makes so wide a gap too narrow, by a few tenths of an eV or, in the widest, by over 2 eV, so levels may lie further from one edge or both than is given, and one just inside the true gap may be missed. The edges' error also passes into the formation energies of charged states, and of those with a shallow or localised carrier.", "The remaining notes are on the crystal's structure and ground state.", "The crystal lies 10 meV per atom above another structure of this formula, one from our own calculations in space group P-1 too but with its atoms arranged differently."]}, "run_times": {"this_property": ["Our DFT code, r²SCAN single point (38 atoms, 24 k-points): 10 s on 16 vCPUs (AMD EPYC).", "Our DFT code, HSE06 single point with band energies (38 atoms, 12 k-points, bands at 6 k-points): 7.8 min on 16 vCPUs (AMD EPYC).", "Our DFT code, r²SCAN single point with band energies (38 atoms, 50 k-points, bands at 4 k-points): 20 s on 16 vCPUs (Intel Xeon).", "Our DFT code, r²SCAN DFPT Γ-point phonons, permittivity and Born charges with their ground state (38 atoms, 24 k-points, further k-points of its own for the field's response): 3.6 min on 16 vCPUs (AMD EPYC).", "pydefect, finite-size charge corrections, 17 runs: 2 to 3 s each on 4 vCPUs (AMD EPYC), summing to 42 s.", "Our DFT code, r²SCAN single point, 6 runs (1 k-point): from 66 s (115 atoms, charged cell) to 4.8 min (115 atoms, spin-polarised, charged cell) on 4 vCPUs (Intel Xeon), summing to 13 min.", "Its runs, timed or not, include those on the perfect crystal, and any on an element, but not those behind its hull of competing phases."]}}